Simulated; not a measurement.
{"formula": "V3SiC", "space_group": "Cmcm", "property": "surface energy and work function", "of": {"face": "(0 0 1)", "terminations": ["V, with C at 0.39 Å beneath it as cut", "VSi, with V at 1.55 Å beneath it as cut"]}, "method": {"name": "r²SCAN on a slab", "program": "dft", "known_error": "In our r²SCAN tests, work functions were 0.2 eV too low on average and up to 0.7 (37 faces of 16 crystals), and five elements' mean surface energies within 21% of measurement; compounds' are untested."}, "notes": ["The surface stress is rough: in our test on one face of a metal, it went from 0.8 to 1.9 N/m with the mesh and the thickness.", "The cut breaks 33.9 V–V (2.80 to 3.10 Å), 20.3 V–Si (2.46 to 2.57 Å) and 6.8 V–C (1.99 Å) bonds per nm², for the two new faces together.", "The slab's two sides differ, so its energy and stress are their means, and any pair of numbers is in the order of the terminations.", "The slab is bare and stoichiometric. A learned potential (PET-OMat) chose its cut and starting positions, from which r²SCAN relaxed it, with its middle held. A reconstruction may have been missed, and no other thickness was tried."], "caution": "The crystal's structure or ground state is in some doubt; see the notes after the results.", "structure": {"cell": {"a": 3.046, "b": 9.691, "c": 7.759}, "sites": [["V", "4c", 0, 0.0475, 0.25], ["V", "8f", 0, 0.3656, 0.0499], ["Si", "4c", 0, 0.7464, 0.25], ["C", "4a", 0, 0, 0]], "relaxed_in": "r²SCAN", "starting_structure": "a calculated one, made by putting other elements into a structure from the Materials Project or the Crystallography Open Database and relaxing it with the learned potential PET-OMat", "slab": {"atoms": 20, "thickness_A": 15.5, "surface_cell": {"a": 3.05, "b": 5.08, "gamma": 72.6}}}, "values": {"mean_surface_energy_J_per_m2": 2.72, "work_function_eV": [4.11, 4.23], "mean_tensile_surface_stress_averaged_over_directions_N_per_m": 3.4, "outer_atoms_move_out_from_slab_middle_A": [{"V": -0.17}, {"V": -0.16, "Si": 0.11}]}, "ground_state": {"method": "r²SCAN", "program": "dft", "energy_above_hull_meV_per_atom": 26, "magnetic_order": "none"}, "notes_on_the_results": {"notes": ["The remaining notes are on the crystal's structure and ground state.", "The crystal lies 26 meV per atom above another structure of this formula, one built by analogy with a form of Ce₃SiC, in space group Pnma."]}, "run_times": {"this_property": ["The learned potential PET-OMat, first guess at the structure, which DFT may not use (10 atoms): 11 s on 4 vCPUs (AMD EPYC).", "The learned potential PET-OMat, screening and relaxations of candidate slabs, 3 runs (at most 112 atoms): from 35 s (1 face) to 3.1 min (14 faces) on 16 vCPUs (Intel Xeon), summing to 4.3 min.", "r²SCAN relaxation in a fixed cell, 4 runs (cell with vacuum): from 33 s (20 atoms, 144 k-points, 5 steps) to 56 s (60 atoms, 30 k-points, 5 steps) on 16 vCPUs (AMD EPYC), summing to 2.9 min.", "r²SCAN single point, 8 runs: from 22 s (10 atoms, 1,890 k-points) to 52 s (60 atoms, 63 k-points, cell with vacuum) on 16 vCPUs (AMD EPYC), summing to 4.3 min.", "Together these used 3.1 vCPU-hours.", "These runs were for 4 cuts of its faces together."]}}